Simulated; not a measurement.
{"material": "amorphous Si₀.₇Ta₀.₃O₂.₁₅ on InP", "family": "amorphous insulators on silicon, germanium and other cubic channels", "design": {"channel": "InP", "host": "Si", "guest": "Ta", "share": 0.3, "nitrogen": 0}, "what": "one cell of amorphous Si₀.₇Ta₀.₃O₂.₁₅", "formula": "Ta10O73Si24", "method": "Quenched from the melt with the learned potential PET-MAD, which also gave the vibrations, and relaxed with its cell in r²SCAN (our DFT code). The gap with vibrations is from one snapshot, so its difference from the gap at rest is noisy. A gap is at Γ. It passes over one filled level for every 20 anions, and up to as many empty ones that are spread over fewer than ten atoms. The optical permittivity is from r²SCAN in VASP.", "check_against_measurements": {"summary": "This method failed its check, against internal photoemission from one group on 12 channels and photoemission from seven groups on silicon. Between channels, a change in the insulator's conduction edge over the channel's valence edge was 0.68 eV off (root mean square), where 0.5 was allowed and predicting no change gives 0.70. A change of insulator was 0.69 eV off for electrons, against 0.64, and 0.87 for holes, against 0.92. Without silica, both were about twice as far off as predicting no change. Against internal photoemission, the conduction edges of insulators other than silica lay 0.5 eV too low on silicon, on average, and 0.5 eV too high on germanium. Barriers for holes were 0.7 eV too high on average, and Al₂O₃'s and HfO₂'s on silicon 0.9 to 2.3 eV too high. Nine of the alloy channels weren't compared, SiGe among them. The channel's gap, which the barrier for electrons subtracts, is unchecked, as are the density, the permittivity and the bonds.", "properties": {}}, "caveats": ["By our own rule, a cell is partly crystallised if its cations' strongest Bragg peak is over half a perfect crystal's. Glassy ones have 0.15 to 0.4 of it, and some lie between.", "The hybrid's gaps of these glasses can miss those of real films by about 2 eV either way. Silica's is 9.9 eV against a measured 8.9 (Afanas'ev and Stesmans, 2000)."], "quench_ps": 13.8, "partly_crystallised": false, "density_g_cm3": 3.664, "optical_permittivity_zz": 2.496, "gap_ev": {"r2scan": 4.758, "hse06": 5.907, "dielectric_dependent_pbe0": 8.176, "dielectric_dependent_pbe0_with_vibrations": 8.198}, "cations": {"Si": {"anions_around": 4.0, "median_bond_angstrom": 1.621}, "Ta": {"anions_around": 5.3, "median_bond_angstrom": 1.928}}, "largest_force_left_ev_angstrom": 0.029, "structure_from_learned_potential": {"lattice_angstrom": [[11.862, 0.0, 0.0], [0.0, 11.862, 0.0], [0.0, 0.0, 11.862]], "sites_fractional": [["Ta", 0.0735, 0.4007, 0.6368], ["Ta", 0.2763, 0.8062, 0.8396], ["Si", 0.646, 0.0137, 0.9645], ["O", 0.4572, 0.6631, 0.2472], ["O", 0.2938, 0.5358, 0.1747], ["Ta", 0.3533, 0.9927, 0.993], ["O", 0.3523, 0.9631, 0.8006], ["Si", 0.0274, 0.3564, 0.23], ["O", 0.5943, 0.1337, 0.4458], ["O", 0.7085, 0.3222, 0.116], ["O", 0.5878, 0.8066, 0.3669], ["O", 0.9341, 0.5913, 0.4194], ["O", 0.9219, 0.378, 0.5918], ["O", 0.4169, 0.2847, 0.3566], ["O", 0.7939, 0.2272, 0.4831], ["O", 0.6203, 0.7109, 0.0501], ["O", 0.3026, 0.1287, 0.9826], ["O", 0.182, 0.5177, 0.6894], ["O", 0.7566, 0.535, 0.1172], ["Si", 0.6992, 0.1425, 0.5336], ["O", 0.3476, 0.8965, 0.5916], ["Si", 0.7635, 0.4861, 0.861], ["O", 0.0245, 0.4287, 0.7886], ["O", 0.7239, 0.9214, 0.0274], ["O", 0.9627, 0.0446, 0.3218], ["O", 0.6574, 0.9971, 0.8294], ["Si", 0.8056, 0.412, 0.0865], ["Si", 0.7235, 0.7898, 0.347], ["O", 0.1305, 0.3237, 0.1427], ["Si", 0.0719, 0.1256, 0.3386], ["Si", 0.732, 0.6672, 0.1206], ["O", 0.247, 0.6541, 0.873], ["O", 0.8389, 0.7372, 0.0784], ["O", 0.6865, 0.2137, 0.6534], ["O", 0.7201, 0.6918, 0.2532], ["O", 0.0271, 0.2532, 0.3171], ["Si", 0.3759, 0.0068, 0.6714], ["O", 0.0208, 0.6743, 0.8203], ["O", 0.9127, 0.3754, 0.162], ["Ta", 0.6428, 0.9363, 0.6824], ["Si", 0.5052, 0.6967, 0.3713], ["O", 0.0963, 0.8487, 0.5121], ["O", 0.2229, 0.8755, 0.3317], ["O", 0.097, 0.027, 0.6523], ["Si", 0.4258, 0.5695, 0.1551], ["Si", 0.5148, 0.7122, 0.9633], ["O", 0.2175, 0.8883, 0.9534], ["Si", 0.0636, 0.5544, 0.3954], ["O", 0.4248, 0.8113, 0.9417], ["O", 0.7381, 0.8151, 0.7252], ["Si", 0.2707, 0.9872, 0.2673], ["O", 0.4992, 0.4574, 0.1297], ["O", 0.3759, 0.0446, 0.3361], ["O", 0.1058, 0.471, 0.4933], ["O", 0.6176, 0.3881, 0.5288], ["Ta", 0.4908, 0.4343, 0.9627], ["Si", 0.614, 0.5229, 0.5256], ["O", 0.802, 0.6146, 0.8422], ["O", 0.5556, 0.1787, 0.1846], ["O", 0.9589, 0.8625, 0.6886], ["O", 0.5316, 0.2841, 0.9832], ["O", 0.7792, 0.7434, 0.4623], ["O", 0.1305, 0.1242, 0.4616], ["Ta", 0.8767, 0.7502, 0.7734], ["O", 0.1349, 0.2545, 0.6386], ["Si", 0.9219, 0.9278, 0.2634], ["Si", 0.4244, 0.7851, 0.5864], ["O", 0.323, 0.9542, 0.1469], ["O", 0.325, 0.3911, 0.9806], ["O", 0.8389, 0.4173, 0.9539], ["O", 0.1374, 0.6695, 0.381], ["O", 0.6922, 0.1355, 0.0058], ["Si", 0.1656, 0.1283, 0.5932], ["O", 0.3889, 0.7015, 0.6959], ["Si", 0.4813, 0.6049, 0.7464], ["Si", 0.8489, 0.8652, 0.0309], ["O", 0.5085, 0.0318, 0.6623], ["Si", 0.6207, 0.2284, 0.0744], ["O", 0.0057, 0.8293, 0.3079], ["Si", 0.1172, 0.8058, 0.3844], ["O", 0.1697, 0.0799, 0.2541], ["O", 0.894, 0.8502, 0.9047], ["O", 0.4385, 0.4944, 0.8144], ["O", 0.5682, 0.5831, 0.4142], ["Ta", 0.4873, 0.1604, 0.3295], ["O", 0.7526, 0.5355, 0.5325], ["O", 0.1739, 0.8287, 0.7211], ["Ta", 0.7621, 0.3469, 0.5989], ["O", 0.5547, 0.6763, 0.8377], ["O", 0.0663, 0.4785, 0.2797], ["O", 0.1136, 0.51, 0.9898], ["O", 0.2983, 0.1081, 0.6226], ["O", 0.7528, 0.4147, 0.745], ["O", 0.636, 0.4808, 0.9208], ["O", 0.5155, 0.0094, 0.0003], ["Si", 0.0805, 0.8914, 0.6413], ["O", 0.4092, 0.7246, 0.4649], ["O", 0.4345, 0.6114, 0.0203], ["Si", 0.8472, 0.6365, 0.5137], ["O", 0.9005, 0.6581, 0.6335], ["O", 0.7287, 0.013, 0.573], ["O", 0.5528, 0.5735, 0.6356], ["Ta", 0.216, 0.4371, 0.0769], ["O", 0.7927, 0.8994, 0.3048], ["O", 0.9226, 0.9335, 0.1259], ["Ta", 0.1176, 0.5588, 0.8294], ["O", 0.5534, 0.8205, 0.6109]]}, "structure_after_r2scan": {"lattice_angstrom": [[11.97, 0.061, -0.123], [0.061, 11.853, -0.035], [-0.123, -0.035, 11.664]], "sites_fractional": [["Ta", 0.0703, 0.4006, 0.6394], ["Ta", 0.2781, 0.8018, 0.8403], ["Si", 0.6418, 0.012, 0.9656], ["O", 0.4604, 0.6703, 0.2408], ["O", 0.302, 0.5324, 0.1779], ["Ta", 0.3506, 0.9974, 0.9885], ["O", 0.3527, 0.9618, 0.8023], ["Si", 0.0343, 0.3543, 0.2301], ["O", 0.5839, 0.1417, 0.4487], ["O", 0.7139, 0.3199, 0.119], ["O", 0.5899, 0.8111, 0.3675], ["O", 0.9329, 0.5928, 0.414], ["O", 0.921, 0.3747, 0.5877], ["O", 0.4061, 0.2897, 0.3454], ["O", 0.7878, 0.2242, 0.4779], ["O", 0.6211, 0.7048, 0.0531], ["O", 0.2993, 0.1336, 0.9794], ["O", 0.1816, 0.5123, 0.6984], ["O", 0.7629, 0.5324, 0.1223], ["Si", 0.6939, 0.1437, 0.5324], ["O", 0.3462, 0.8979, 0.59], ["Si", 0.7632, 0.487, 0.8604], ["O", 0.0165, 0.4364, 0.7891], ["O", 0.7134, 0.9145, 0.0308], ["O", 0.9603, 0.0472, 0.3241], ["O", 0.6588, 0.9947, 0.8292], ["Si", 0.8094, 0.4087, 0.0881], ["Si", 0.7246, 0.7928, 0.3502], ["O", 0.1378, 0.3178, 0.1464], ["Si", 0.0707, 0.1246, 0.3407], ["Si", 0.7348, 0.6642, 0.1237], ["O", 0.248, 0.6526, 0.8778], ["O", 0.8378, 0.7362, 0.0807], ["O", 0.688, 0.2156, 0.6539], ["O", 0.7231, 0.692, 0.2576], ["O", 0.0307, 0.2544, 0.3217], ["Si", 0.3761, 0.0072, 0.6727], ["O", 0.0215, 0.6783, 0.8307], ["O", 0.9194, 0.3708, 0.1603], ["Ta", 0.6422, 0.9354, 0.6795], ["Si", 0.5075, 0.7021, 0.3684], ["O", 0.0952, 0.8535, 0.5095], ["O", 0.222, 0.8744, 0.3284], ["O", 0.0993, 0.0254, 0.6604], ["Si", 0.4303, 0.5691, 0.1542], ["Si", 0.5161, 0.7101, 0.9639], ["O", 0.2186, 0.8891, 0.9508], ["Si", 0.0624, 0.5566, 0.3946], ["O", 0.4259, 0.8093, 0.9436], ["O", 0.7411, 0.8139, 0.7167], ["Si", 0.268, 0.9877, 0.2662], ["O", 0.5068, 0.4584, 0.1302], ["O", 0.3713, 0.0474, 0.3367], ["O", 0.1021, 0.4748, 0.4973], ["O", 0.6186, 0.3897, 0.5214], ["Ta", 0.4939, 0.434, 0.96], ["Si", 0.6168, 0.5245, 0.5213], ["O", 0.8022, 0.6153, 0.8431], ["O", 0.5564, 0.1803, 0.186], ["O", 0.9613, 0.8594, 0.6895], ["O", 0.5371, 0.2839, 0.9815], ["O", 0.7809, 0.746, 0.4678], ["O", 0.1303, 0.1194, 0.4657], ["Ta", 0.8773, 0.7489, 0.7731], ["O", 0.1309, 0.2531, 0.6453], ["Si", 0.9184, 0.9308, 0.2646], ["Si", 0.4229, 0.786, 0.5846], ["O", 0.3215, 0.9575, 0.1443], ["O", 0.3305, 0.3892, 0.9809], ["O", 0.8385, 0.415, 0.9533], ["O", 0.1354, 0.6709, 0.3811], ["O", 0.6923, 0.1306, 0.0108], ["Si", 0.1641, 0.1269, 0.5999], ["O", 0.3888, 0.7005, 0.6927], ["Si", 0.4833, 0.6042, 0.7426], ["Si", 0.8405, 0.8642, 0.0324], ["O", 0.5071, 0.0316, 0.6633], ["Si", 0.6241, 0.228, 0.0771], ["O", 0.0048, 0.8313, 0.3033], ["Si", 0.1166, 0.8076, 0.3812], ["O", 0.1642, 0.0776, 0.2529], ["O", 0.8852, 0.8515, 0.9048], ["O", 0.44, 0.4943, 0.8091], ["O", 0.57, 0.587, 0.4093], ["Ta", 0.4793, 0.1649, 0.327], ["O", 0.7542, 0.5354, 0.5279], ["O", 0.1759, 0.8226, 0.7178], ["Ta", 0.7623, 0.3465, 0.594], ["O", 0.5556, 0.6766, 0.8363], ["O", 0.0708, 0.4783, 0.2787], ["O", 0.1191, 0.5065, 0.9967], ["O", 0.297, 0.1099, 0.6279], ["O", 0.753, 0.4175, 0.741], ["O", 0.6374, 0.4816, 0.9193], ["O", 0.5113, 0.0131, 0.9956], ["Si", 0.0808, 0.8904, 0.6424], ["O", 0.4098, 0.7275, 0.4596], ["O", 0.4364, 0.6082, 0.0164], ["Si", 0.8487, 0.6351, 0.5123], ["O", 0.9059, 0.6516, 0.6345], ["O", 0.7224, 0.0126, 0.5672], ["O", 0.5567, 0.5745, 0.6329], ["Ta", 0.224, 0.4303, 0.0816], ["O", 0.7923, 0.9019, 0.3085], ["O", 0.9134, 0.938, 0.1254], ["Ta", 0.116, 0.5595, 0.8372], ["O", 0.5506, 0.8193, 0.6115]]}, "run_times": ["r²SCAN and HSE06 on the channel's crystal in our DFT code (8 atoms): 28 s on 16 vCPUs (AMD EPYC).", "melt, quench and vibrations of the glass with PET-MAD, 6 runs (107 atoms): 2,480 to 3,565 s each on 4 vCPUs (AMD EPYC).", "r²SCAN relaxation of the glass in our DFT code, 6 runs (107 atoms): 156 to 542 s each on 16 vCPUs (Intel Xeon).", "levels of the glass in our DFT code, once with HSE06 and twice with dielectric-dependent PBE0, 6 runs (107 atoms): 221 to 719 s each on 16 vCPUs (AMD EPYC, Intel Xeon).", "melt and quench of the insulator on the channel with PET-MAD, 10 runs (248 atoms): 634 to 2,780 s each on 16 vCPUs (AMD EPYC, Intel Xeon).", "r²SCAN relaxation of the stack in our DFT code, 10 runs (248 atoms): 253 to 411 s each on 16 vCPUs (AMD EPYC, Intel Xeon)."]}